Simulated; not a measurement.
{"material": "R-3m PdCoO₂(01-15) on P4/nmm ZrSiSe(001)", "family": "joints between two conductors", "design": {"substrate": "ZrSiSe", "film": "PdCoO2", "fit": 1}, "method": "One abrupt interface between two stoichiometric slabs in vacuum, at 0 K, with the film strained to the substrate. Indices are on the axes of each space group's standard setting. Each crystal was relaxed beforehand in r²SCAN+rVV10 in VASP. The learned potential PET-MAD ranked its faces and endings, and with D3 chose the arrangement, and but for magnetic metals and some other magnets set the film's thinning and inner displacements and each slab's far face, which DFT holds as they are. r²SCAN+rVV10 in our DFT code (PAW, 480 eV, dipole correction) relaxed up to 6 Å on each side of the interface, and the same atoms of each slab alone, for up to three pairs of endings. The values are those of the pair with the highest work of separation less the cost of its two cuts, which is the potential's less what the bare slabs gain in DFT.", "check_against_measurements": {"summary": "The works were compared with published values for 30 pairs. The 6 pairs of solid elements, whose values rest on estimated surface energies, were 0.27 J/m² off (root mean square), but the 24 of a metal on a carbide, nitride or boride, mostly measured as liquid drops and then raised by 28% (the median by which the solid metals' calculated surface energies exceed their liquids' measured surface tensions), were 1.3 J/m² too high on average, and their differences hardly beat predicting none (1.15 against 1.26 J/m²). The work functions of 41 faces, nearly all of elements, were 0.31 eV off, and 0.11 eV too low on average. Works between other compounds, and the distance, are unchecked. About a fifth of the library was added after this comparison: most of its magnets, ordered alloys and semimetals, every crystal of over 24 atoms, and those with Pr, Nd or a noble gas.", "properties": {"work of separation": {"bar": "missed, with an error in a change of 1.18 J/m², against a bar of 0.45 and 1.44 for predicting no change", "least_change_taken_as_resolved": "1.45 J/m²"}, "contact potential": {"bar": "missed, with an error in a change of 0.41 eV, against a bar of 0.30 and 0.82 for predicting no change", "least_change_taken_as_resolved": "0.45 eV"}}}, "warnings": ["Nothing tests how far the two crystals would react in time, or whether this interface could be grown. Other faces, endings or oxygen contents can give very different values."], "caution": "Some of these results are doubtful; see the notes after them.", "substrate": {"formula": "ZrSiSe", "space_group": "P4/nmm", "lattice_lengths_A": [3.61, 3.61, 8.538], "face": "(001)", "cells_in_the_ending": 1, "outer_planes_before_relaxing": "Se, Zr at 1.0 Å", "on_the_relaxed_bare_face": "each element's outermost atom lies at a depth of 0.0 Å for Se, 1.1 Å for Zr and 3.3 Å for Si", "bare_work_function_eV": 4.98}, "film": {"formula": "PdCoO2", "space_group": "R-3m", "lattice_lengths_A": [2.817, 2.817, 17.74], "face": "(01-15)", "cells_in_the_ending": 1, "outer_planes_before_relaxing": "Pd, CoO₂ at 1.0 Å, Pd at 2.0 Å, CoO₂ at 3.0 Å", "on_the_relaxed_bare_face": "each element's outermost atom lies at a depth of 0.0 Å for Pd, 0.7 Å for O and 0.9 Å for Co", "note": "The lattice lengths are the unstrained crystal's, and the bare levels the strained film's.", "bare_work_function_eV": 4.37}, "fit": "5 cells of PdCoO₂(01-15) on 8 of ZrSiSe(001), with [5-501] along [110], in 104.2 Å² and 216 atoms; the film is strained by +2.5% and +0.6% in the plane and −1.4% along its normal", "values": {"work_of_separation_J_per_m2": 1.47, "shortest_distance_across_A": 2.33, "contact_potential_eV": -0.61}, "standard_errors": {}, "definitions": {"work_of_separation_J_per_m2": "The energy to part the interface into two relaxed slabs, with the film still strained.", "shortest_distance_across_A": "The shortest distance between an atom of the substrate and one of the film.", "contact_potential_eV": "The film's work function less the substrate's, on the bare faces that join."}, "search": ["the learned potential PET-MAD, with D3's dispersion, relaxed 32 placings of 2 pairs of endings, and has a work of separation of 1.46 J/m² for this one", "ZrSiSe ends, before relaxing and in one cell of its face, in Se, Zr at 1.0 Å", "PdCoO₂ ends, before relaxing and in one cell of its face, in Pd, CoO₂ at 1.0 Å, Pd at 2.0 Å, CoO₂ at 3.0 Å"], "other_endings": ["in the same DFT with PdCoO₂ ending in CoO₂, Pd at 1.1 Å, CoO₂ at 2.1 Å, which ranks 0.64 J/m² behind: contact potential +0.79 eV and work of separation 0.84 J/m², with a bare work function of 5.77 eV for PdCoO₂ and Co–Se nearest across (its joined cell's furthest atom, of Se, moved 0.36 Å)"], "bonding": "shortest distance across 2.33 Å (Pd–Se, the film's atom first); contacts within 1.17 times their covalent radii and 0.7 Å of both atoms' shortest: Pd–Se 7.7 per nm² at 2.33–2.97 Å, Co–Se 2.9 per nm² at 2.62–2.78 Å, Pd–Zr 1.9 per nm² at 2.90 Å", "structure": {"cell_A": [[7.219, 7.219, 0.0], [-7.219, 7.219, 0.0], [0.0, 0.0, 40.96]], "symbols": "Se Zr Si Si Zr Se Se Zr Si Si Zr Se Se Zr Si Si Zr Se Se Zr Si Si Zr Se Se Zr Si Si Zr Se Se Zr Si Si Zr Se Se Zr Si Si Zr Se Se Zr Si Si Zr Se Se Zr Si Si Zr Se Se Zr Si Si Zr Se Se Zr Si Si Zr Se Se Zr Si Si Zr Se Se Zr Si Si Zr Se Se Zr Si Si Zr Se Se Zr Si Si Zr Se Se Zr Si Si Zr Se O Co O Pd O Co O Pd O Co O Pd O Co O Pd O Co O Pd O Co O Pd O Co O Pd O Co O Pd O Co O Pd O Co O Pd O Co O Pd O Co O Pd O Co O Pd O Co O Pd O Co O Pd O Co O Pd O Co O Pd O Co O Pd O Co O Pd O Co O Pd O Co O Pd O Co O Pd O Co O Pd O Co O Pd O Co O Pd O Co O Pd O Co O Pd O Co O Pd O Co O Pd O Co O Pd", "substrate_atoms": 96, "positions_from_the_learned_potential_A": [[-1.81, 3.61, 6.63], [-3.61, 5.42, 7.76], [3.61, 10.83, 9.9], [-1.81, 5.41, 9.9], [-1.8, 3.61, 12.05], [-3.61, 5.41, 13.09], [-1.8, 3.61, 15.25], [-3.61, 5.41, 16.29], [3.61, 10.83, 18.44], [-1.8, 5.41, 18.43], [-1.78, 3.61, 20.56], [-3.59, 5.41, 21.66], [-1.81, 7.22, 6.63], [-3.61, 9.03, 7.76], [-3.61, 7.22, 9.9], [-1.81, 9.02, 9.9], [-1.8, 7.22, 12.05], [-3.61, 9.02, 13.09], [-1.8, 7.22, 15.25], [-3.61, 9.02, 16.29], [-3.61, 7.22, 18.44], [-1.8, 9.02, 18.42], [-1.78, 7.22, 20.56], [-3.55, 9.05, 21.58], [-5.42, 7.22, 6.63], [-0.0, 1.81, 7.76], [7.22, 7.22, 9.9], [1.8, 1.8, 9.9], [-5.41, 7.22, 12.05], [0.0, 1.8, 13.09], [-5.41, 7.22, 15.25], [0.0, 1.8, 16.29], [0.0, 14.43, 18.42], [-5.42, 9.02, 18.43], [-5.42, 7.21, 20.6], [-0.06, 1.75, 21.69], [1.8, 3.61, 6.63], [-0.0, 5.42, 7.76], [-0.0, 3.61, 9.9], [1.8, 5.41, 9.9], [1.8, 3.61, 12.05], [0.0, 5.41, 13.09], [1.8, 3.61, 15.25], [0.0, 5.41, 16.29], [0.0, 3.61, 18.43], [1.8, 5.41, 18.43], [1.81, 3.6, 20.57], [-0.02, 5.41, 21.65], [1.8, 7.22, 6.63], [-0.0, 9.03, 7.76], [-0.0, 7.22, 9.9], [1.8, 9.02, 9.9], [1.8, 7.22, 12.05], [-0.0, 9.02, 13.09], [1.8, 7.22, 15.25], [-0.0, 9.02, 16.29], [0.0, 7.22, 18.43], [1.8, 9.03, 18.44], [1.81, 7.23, 20.57], [-0.07, 9.07, 21.69], [1.8, 10.83, 6.63], [-0.0, 12.63, 7.76], [-0.0, 10.83, 9.9], [1.8, 12.63, 9.9], [1.8, 10.83, 12.05], [-0.0, 12.63, 13.09], [1.8, 10.83, 15.25], [-0.0, 12.63, 16.29], [0.0, 10.83, 18.42], [1.8, 12.63, 18.44], [1.79, 10.83, 20.6], [-0.08, 12.63, 21.7], [-1.81, 10.83, 6.63], [3.61, 5.42, 7.76], [3.61, 3.61, 9.9], [5.41, 5.41, 9.9], [-1.8, 10.83, 12.05], [3.61, 5.41, 13.09], [-1.8, 10.83, 15.25], [3.61, 5.41, 16.29], [3.6, 3.61, 18.42], [5.41, 5.41, 18.41], [-1.79, 10.83, 20.54], [3.67, 5.41, 21.55], [5.41, 7.22, 6.63], [3.61, 9.03, 7.76], [3.61, 7.22, 9.9], [5.41, 9.02, 9.9], [5.41, 7.22, 12.05], [3.61, 9.02, 13.09], [5.41, 7.22, 15.25], [3.61, 9.02, 16.29], [3.6, 7.22, 18.42], [-1.8, 1.8, 18.42], [5.43, 7.21, 20.54], [3.66, 9.0, 21.58], [-6.79, 6.85, 34.33], [-0.72, 12.62, 34.14], [-1.94, 5.4, 34.13], [-5.21, 6.85, 33.2], [-1.0, 12.62, 32.34], [-2.23, 5.4, 32.28], [-3.47, 6.85, 32.17], [0.68, 12.62, 31.25], [-2.4, 5.4, 30.38], [-3.62, 6.85, 30.28], [-4.86, 5.4, 30.17], [6.49, 6.85, 29.29], [-3.81, 6.84, 28.4], [-5.05, 5.4, 28.29], [-6.29, 6.85, 28.17], [-2.13, 6.85, 27.34], [-5.23, 5.4, 26.41], [-6.46, 6.85, 26.28], [-0.49, 12.62, 26.13], [-3.49, 5.4, 25.4], [-6.62, 6.89, 24.41], [-0.64, 12.62, 24.25], [5.38, 6.87, 24.11], [-4.83, 6.77, 23.38], [0.43, 2.52, 34.33], [-0.72, 1.07, 34.14], [-1.94, 8.29, 34.13], [2.01, 2.52, 33.2], [-1.0, 1.07, 32.34], [-2.23, 8.29, 32.28], [-3.47, 9.74, 32.17], [0.68, 1.07, 31.25], [-2.4, 8.29, 30.38], [-3.62, 9.73, 30.28], [-4.86, 8.29, 30.17], [-0.73, 2.52, 29.29], [-3.79, 9.73, 28.4], [-5.04, 8.28, 28.29], [0.96, 2.51, 28.2], [-2.13, 9.74, 27.29], [-5.2, 8.29, 26.41], [0.78, 2.52, 26.33], [-0.48, 1.07, 26.18], [-3.48, 8.28, 25.34], [0.58, 2.56, 24.5], [-0.66, 1.12, 24.31], [-1.86, 2.57, 24.22], [2.29, 2.42, 23.4], [0.43, 5.4, 34.33], [-0.72, 3.96, 34.14], [-1.94, 11.18, 34.13], [2.01, 5.4, 33.2], [-1.0, 3.96, 32.34], [-2.23, 11.18, 32.28], [3.75, 5.4, 32.17], [0.68, 3.96, 31.25], [-2.4, 11.18, 30.38], [3.6, 5.4, 30.28], [2.36, 3.96, 30.17], [-0.73, 5.4, 29.29], [3.44, 5.4, 28.39], [2.2, 3.96, 28.3], [0.97, 5.41, 28.22], [5.09, 5.4, 27.26], [2.05, 3.96, 26.41], [0.8, 5.4, 26.36], [-0.45, 3.96, 26.28], [3.75, 3.95, 25.26], [0.56, 5.4, 24.55], [-0.7, 3.98, 24.46], [-1.87, 5.4, 24.3], [2.2, 5.4, 23.36], [0.43, 8.29, 34.33], [-0.72, 6.85, 34.14], [5.27, 6.85, 34.13], [2.01, 8.29, 33.2], [-1.0, 6.85, 32.34], [4.99, 6.85, 32.28], [3.75, 8.29, 32.17], [0.68, 6.85, 31.25], [4.82, 6.85, 30.38], [3.6, 8.29, 30.28], [2.36, 6.85, 30.17], [-0.73, 8.29, 29.29], [3.43, 8.3, 28.4], [2.2, 6.85, 28.3], [0.96, 8.29, 28.2], [5.09, 8.28, 27.29], [2.05, 6.85, 26.41], [0.78, 8.29, 26.33], [-0.45, 6.85, 26.27], [3.75, 6.85, 25.26], [0.58, 8.24, 24.49], [-0.7, 6.82, 24.46], [-1.86, 8.23, 24.22], [2.29, 8.38, 23.4], [0.43, 11.18, 34.33], [-0.72, 9.74, 34.14], [-1.94, 2.52, 34.13], [2.01, 11.18, 33.2], [-1.0, 9.74, 32.34], [-2.23, 2.52, 32.28], [-3.47, 3.96, 32.17], [0.68, 9.74, 31.25], [-2.4, 2.51, 30.38], [-3.62, 3.96, 30.28], [2.36, 9.73, 30.17], [-0.73, 11.18, 29.29], [-3.81, 3.96, 28.4], [2.18, 9.74, 28.29], [0.93, 11.18, 28.17], [-2.13, 3.95, 27.34], [2.01, 9.74, 26.41], [0.76, 11.18, 26.28], [-0.48, 9.73, 26.17], [3.74, 9.74, 25.34], [0.6, 11.14, 24.41], [-0.66, 9.69, 24.31], [-1.84, 11.15, 24.11], [2.39, 11.25, 23.38]], "relaxed_positions_A": [[-1.81, 3.61, 6.63], [-3.61, 5.42, 7.76], [3.61, 10.83, 9.9], [-1.81, 5.41, 9.9], [-1.8, 3.61, 12.05], [-3.61, 5.41, 13.09], [-1.8, 3.61, 15.25], [-3.61, 5.41, 16.29], [3.61, 10.83, 18.45], [-1.8, 5.41, 18.45], [-1.78, 3.61, 20.59], [-3.58, 5.41, 21.69], [-1.81, 7.22, 6.63], [-3.61, 9.03, 7.76], [-3.61, 7.22, 9.9], [-1.81, 9.02, 9.9], [-1.8, 7.22, 12.05], [-3.61, 9.02, 13.09], [-1.8, 7.22, 15.25], [-3.61, 9.02, 16.29], [-3.61, 7.21, 18.45], [-1.8, 9.02, 18.44], [-1.78, 7.22, 20.59], [-3.55, 9.05, 21.61], [-5.42, 7.22, 6.63], [-0.0, 1.81, 7.76], [7.22, 7.22, 9.9], [1.8, 1.8, 9.9], [-5.41, 7.22, 12.05], [0.0, 1.8, 13.09], [-5.41, 7.22, 15.25], [0.0, 1.8, 16.29], [0.01, 14.44, 18.44], [-5.41, 9.02, 18.45], [-5.41, 7.21, 20.61], [-0.05, 1.76, 21.73], [1.8, 3.61, 6.63], [-0.0, 5.42, 7.76], [-0.0, 3.61, 9.9], [1.8, 5.41, 9.9], [1.8, 3.61, 12.05], [0.0, 5.41, 13.09], [1.8, 3.61, 15.25], [0.0, 5.41, 16.29], [0.01, 3.61, 18.45], [1.8, 5.41, 18.45], [1.81, 3.6, 20.61], [-0.04, 5.42, 21.68], [1.8, 7.22, 6.63], [-0.0, 9.03, 7.76], [-0.0, 7.22, 9.9], [1.8, 9.02, 9.9], [1.8, 7.22, 12.05], [0.0, 9.02, 13.09], [1.8, 7.22, 15.25], [0.0, 9.02, 16.29], [0.01, 7.22, 18.44], [1.8, 9.02, 18.45], [1.81, 7.22, 20.61], [-0.05, 9.07, 21.73], [1.8, 10.83, 6.63], [-0.0, 12.63, 7.76], [-0.0, 10.83, 9.9], [1.8, 12.63, 9.9], [1.8, 10.83, 12.05], [0.0, 12.63, 13.09], [1.8, 10.83, 15.25], [0.0, 12.63, 16.29], [0.01, 10.83, 18.44], [1.8, 12.63, 18.45], [1.81, 10.83, 20.61], [-0.05, 12.63, 21.74], [-1.81, 10.83, 6.63], [3.61, 5.42, 7.76], [3.61, 3.61, 9.9], [5.41, 5.41, 9.9], [-1.8, 10.83, 12.05], [3.61, 5.41, 13.09], [-1.8, 10.83, 15.25], [3.61, 5.41, 16.29], [3.61, 3.61, 18.44], [5.42, 5.41, 18.43], [-1.78, 10.83, 20.58], [3.67, 5.41, 21.58], [5.41, 7.22, 6.63], [3.61, 9.03, 7.76], [3.61, 7.22, 9.9], [5.41, 9.02, 9.9], [5.41, 7.22, 12.05], [3.61, 9.02, 13.09], [5.41, 7.22, 15.25], [3.61, 9.02, 16.29], [3.61, 7.22, 18.44], [-1.8, 1.8, 18.44], [5.44, 7.21, 20.58], [3.66, 9.0, 21.61], [-6.8, 6.85, 34.36], [-0.74, 12.62, 34.17], [-1.96, 5.4, 34.15], [-5.22, 6.85, 33.23], [-1.01, 12.62, 32.36], [-2.24, 5.4, 32.31], [-3.48, 6.85, 32.2], [0.66, 12.62, 31.27], [-2.41, 5.4, 30.41], [-3.64, 6.85, 30.31], [-4.88, 5.4, 30.2], [6.48, 6.85, 29.31], [-3.82, 6.84, 28.43], [-5.06, 5.4, 28.31], [-6.29, 6.85, 28.21], [-2.14, 6.85, 27.37], [-5.22, 5.4, 26.44], [-6.46, 6.85, 26.31], [-0.49, 12.62, 26.17], [-3.48, 5.4, 25.43], [-6.63, 6.88, 24.44], [-0.65, 12.62, 24.29], [5.38, 6.88, 24.13], [-4.8, 6.78, 23.42], [0.42, 2.52, 34.36], [-0.74, 1.07, 34.17], [-1.96, 8.29, 34.15], [2.0, 2.52, 33.23], [-1.01, 1.07, 32.36], [-2.24, 8.29, 32.31], [-3.48, 9.73, 32.2], [0.66, 1.07, 31.27], [-2.41, 8.29, 30.41], [-3.64, 9.73, 30.31], [-4.88, 8.29, 30.2], [-0.74, 2.52, 29.31], [-3.8, 9.73, 28.42], [-5.05, 8.29, 28.32], [0.95, 2.51, 28.24], [-2.14, 9.74, 27.32], [-5.2, 8.29, 26.44], [0.78, 2.52, 26.37], [-0.48, 1.07, 26.22], [-3.47, 8.28, 25.37], [0.58, 2.56, 24.53], [-0.67, 1.11, 24.36], [-1.85, 2.57, 24.26], [2.29, 2.4, 23.43], [0.42, 5.4, 34.36], [-0.74, 3.96, 34.17], [-1.96, 11.18, 34.15], [2.0, 5.4, 33.23], [-1.01, 3.96, 32.36], [-2.24, 11.18, 32.31], [3.74, 5.4, 32.2], [0.66, 3.96, 31.27], [-2.41, 11.18, 30.41], [3.58, 5.4, 30.31], [2.34, 3.96, 30.2], [-0.74, 5.4, 29.31], [3.43, 5.4, 28.42], [2.19, 3.96, 28.32], [0.96, 5.4, 28.25], [5.08, 5.4, 27.29], [2.04, 3.96, 26.44], [0.79, 5.4, 26.39], [-0.45, 3.96, 26.31], [3.76, 3.95, 25.28], [0.57, 5.4, 24.57], [-0.7, 3.98, 24.49], [-1.86, 5.4, 24.35], [2.23, 5.4, 23.41], [0.42, 8.29, 34.36], [-0.74, 6.85, 34.17], [5.26, 6.85, 34.15], [2.0, 8.29, 33.23], [-1.01, 6.85, 32.36], [4.98, 6.85, 32.31], [3.74, 8.29, 32.2], [0.66, 6.85, 31.27], [4.81, 6.84, 30.41], [3.58, 8.29, 30.31], [2.34, 6.85, 30.2], [-0.74, 8.29, 29.31], [3.42, 8.29, 28.42], [2.19, 6.85, 28.32], [0.95, 8.29, 28.24], [5.08, 8.28, 27.32], [2.04, 6.85, 26.44], [0.78, 8.29, 26.36], [-0.45, 6.84, 26.31], [3.76, 6.85, 25.28], [0.58, 8.24, 24.53], [-0.7, 6.82, 24.49], [-1.85, 8.24, 24.26], [2.29, 8.4, 23.43], [0.42, 11.18, 34.36], [-0.74, 9.73, 34.17], [-1.96, 2.52, 34.15], [2.0, 11.18, 33.23], [-1.01, 9.74, 32.36], [-2.24, 2.52, 32.31], [-3.48, 3.96, 32.2], [0.66, 9.74, 31.27], [-2.41, 2.51, 30.41], [-3.64, 3.96, 30.31], [2.34, 9.73, 30.2], [-0.74, 11.18, 29.31], [-3.82, 3.96, 28.43], [2.17, 9.74, 28.32], [0.92, 11.18, 28.21], [-2.14, 3.95, 27.37], [2.01, 9.74, 26.44], [0.75, 11.18, 26.31], [-0.48, 9.73, 26.22], [3.75, 9.74, 25.37], [0.59, 11.14, 24.44], [-0.67, 9.69, 24.36], [-1.84, 11.15, 24.13], [2.43, 11.24, 23.42]], "largest_force_eV_per_A": 0.012}, "notes_on_the_results": {"warnings": ["ZrSiSe has few states at its Fermi level, which its faces, strain or doping can therefore move, and it's calculated without spin–orbit coupling."]}, "run_times": ["structure search with the learned potential PET-MAD and D3 (216 atoms): 570 s on 16 vCPUs (AMD EPYC).", "r²SCAN+rVV10 relaxation of a slab in our DFT code, 5 runs (96 to 216 atoms): 40 to 997 s each on 16 vCPUs (AMD EPYC).", "r²SCAN+rVV10 single point of a slab in our DFT code, 2 runs (216 atoms): 461 to 744 s each on 60 vCPUs (Intel Xeon).", "r²SCAN+rVV10 single point of a slab in our DFT code, 3 runs (96 to 120 atoms): 124 to 224 s each on 16 vCPUs (AMD EPYC, Intel Xeon)."]}